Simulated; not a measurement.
{"formula": "SnTeS4", "space_group": "P2/m", "property": "relaxed structure and formation energy", "method": {"name": "r²SCAN+rVV10", "program": "our DFT code", "known_error": "On layered crystals in our tests, it missed measured formation enthalpies by 0.08 eV per atom and volumes by 1.9% on average. Its competing phases and elements may have used any of our builds. Put on one zero, their energies agreed within 0.13 meV per atom in nine of ten, but about one magnetic run in fifty ended in another state."}, "notes": ["A learned potential took the relaxation's first steps, and DFT finished it. No distortion of lower symmetry was looked for, except any that an order of spins or orbitals brings, so the crystal may be unstable against one.", "The values with spin–orbit coupling rest on a further run, with no atom moved. All the others leave it out. In our tests on six compounds, our DFT code and VASP differed by 0.01 eV per atom on average in the coupling's effect on the formation energy.", "The hull is built from a list of measured and predicted phases of these elements, in the same method. Most of those were relaxed by a learned potential and then loosely by DFT, which in a few left the potential's cell as it was.", "A label such as S1 counts that element's sites, in the structure's order.", "The formation energy is relative to grey Sn, trigonal Te and orthorhombic S₈.", "Our list of phases has no other structure of this formula, so none was compared.", "Without spin–orbit coupling, a narrow gap in r²SCAN+rVV10 of a compound of Sb, Te, Hg or Tl can be too wide as well as too narrow."], "structure": {"cell": {"a": 6.479, "b": 3.724, "c": 5.955, "beta": 89.96}, "sites": [["Sn", "1a", 0, 0, 0], ["Te", "1e", 0.5, 0.5, 0], ["S", "2m", 0.3214, 0, 0.2563], ["S", "2n", 0.1561, 0.5, 0.7513]], "relaxed_in": "r²SCAN+rVV10", "before_relaxation": {"source": "a calculated one from the Open Quantum Materials Database", "space_group": "P2/m", "cell": {"a": 6.527, "b": 3.755, "c": 6.647, "beta": 90.2}, "sites": [["Sn", "1a", 0, 0, 0], ["Te", "1e", 0.5, 0.5, 0], ["S", "2m", 0.3231, 0, 0.2296], ["S", "2n", 0.1556, 0.5, 0.7757]]}}, "values": {"formation_energy_eV_per_atom": -0.203, "energy_above_hull_meV_per_atom": 57, "cohesive_energy_eV_per_atom": 3.25, "band_gap_eV": 0.87, "gap_is_direct": false, "least_direct_gap_eV": 1.3, "density_g_per_cm3": 4.33, "volume_Å3_per_atom": 23.95, "magnetic_order": "none", "formation_energy_with_spin_orbit_eV_per_atom": -0.193, "band_gap_with_spin_orbit_eV": 0.86, "least_direct_gap_with_spin_orbit_eV": 1.25, "dimensions_of_bonding": 2, "is_polar": false, "nearest_neighbours_Å": {"Sn–S": 2.58, "Te–S": 2.67}, "neighbours": {"Sn": "6 S at 2.58 Å [SnS₆ octahedron]", "Te": "6 S (4 at 2.67 and 2 at 2.68 Å) [TeS₆ octahedron]", "S1": "1 Sn at 2.58 Å and 2 Te at 2.67 Å", "S2": "2 Sn at 2.58 Å and 1 Te at 2.68 Å"}, "shortest_distances_of_other_pairs_Å": {"Sn–Sn": 3.72}, "lowest_mixture_of_other_formulas": [{"formula": "SnS2", "space_group": "P-3m1", "share_of_atoms": 0.5, "formation_energy_eV_per_atom": -0.521, "structure_is_from": "the Materials Project"}, {"formula": "S", "share_of_atoms": 0.333}, {"formula": "Te", "share_of_atoms": 0.167}], "energy_above_that_mixture_meV_per_atom": 57}, "notes_on_the_results": {"notes": ["Through its 6 S, Sn shares edges with 2 Sn and 4 Te. Through its 6 S, Te shares edges with 4 Sn and 2 Te.", "The strongest bonds, judged by their lengths, form layers, and the shortest contact between those is S–S at 3.61 Å.", "No moments survive from a start with parallel spins.", "The band gap is indirect, from a point near k = (0, 0.33, 0.5) to a point near k = (0.48, 0.5, −0.29). The least direct gap lies at the zone-boundary point k = (0.5, 0, 0). Here k is in the reciprocal axes of the conventional cell."]}, "run_times": {"relaxation_and_ground_state": ["The learned potential PET-MAD, first guess at the structure, which DFT may not use (6 atoms): 12 s on 4 vCPUs (Intel Xeon).", "Our DFT code, r²SCAN+rVV10 single point, 2 runs (6 atoms): 7 s (48 k-points) and 13 s (60 k-points, spin-polarised) on 4 vCPUs (AMD EPYC).", "Our DFT code, r²SCAN+rVV10 relaxation, 2 runs (6 atoms): 9 s (280 k-points, 4 steps) and 14 s (128 k-points, 8 steps) on 16 vCPUs (AMD EPYC).", "Our DFT code, r²SCAN+rVV10 single point with band energies, 3 runs (6 atoms, 60 k-points): from 10 s (bands at 140 k-points) to 15 s (bands at 65 k-points) on 4 vCPUs (AMD EPYC), summing to 35 s.", "Our DFT code, r²SCAN+rVV10+SOC single point with band energies (6 atoms, 48 k-points, bands at 13 k-points): 6 s on 16 vCPUs (AMD EPYC).", "Together these used 12 vCPU-minutes."]}}